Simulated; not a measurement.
{"step": "Ni(iPr-amd)2* → Ni(CH3CH(CH3)NC(CH3)NC(CH3)CH3)(iPr-amd)* + H*", "covered_by": "CH3*, 4 in the cell, or 2.4 a nm²", "abbreviations": {"iPr-amd": "N,N'-diisopropylacetamidinate, C8H17N2"}, "face": "NiAl(110)", "about": "Part of a network of reactions for the thermal atomic layer deposition of NiAl on itself. The slab was cut from the crystal at rev-vdW-DF2's lattice (a = 2.881 Å), and is 6.2 Å thick, with its lowest 50% of atoms held and Al and Ni outermost. In rev-vdW-DF2 it had the lowest surface energy of 8 endings of 5 low-index faces that aren't polar, each in its smallest cell, at chemical potentials midway between those of the film's equilibria with its two neighbouring solids. In rev-vdW-DF2's tests of this slab with Cl, CO and an adatom, a finer k-mesh than the energies' moved an energy of adsorption by up to 0.02 eV (1.2%), a wider cell (where the site was the same) by 0.01 eV (1.1%), and more held layers by 0.04 eV (2.9%), where the percentages are of those energies' mean size.", "method": "Plane-wave PAW DFT in our DFT code. rev-vdW-DF2 made the structures and vibrations, from starts that learned potentials proposed, and r²SCAN+rVV10, optB88-vdW and RPBE are single points on those structures. optB88-vdW is close kin to rev-vdW-DF2, so their agreement shows little. RPBE has no dispersion, so it binds large fragments too weakly, to the slab and to each other. A star marks what is adsorbed. Energies are electronic, with no zero-point energy unless they say so. PET-MAD ran with D3 dispersion. The slab is Al56Ni56, with its lowest 56 atoms held, in a cell of 1.64 nm² by 25 Å, with a dipole correction. Its k-mesh is 2×2 shifted for structures and 3×3 for energies, which are extrapolated from a Gaussian smearing of 0.2 eV. Each energy had a search for lower electronic states. rev-vdW-DF2's also tested for a magnet, and the other methods have spin only where it found one. In a bond or a structure the slab's atoms are marked (s) and the layer's (l), and z is from the slab's highest atom under the layer alone. Atoms count as bonded within 1.22 times the sum of their covalent radii plus 0.1 Å, and hollows of different stacking aren't told apart. Wavenumbers are with the slab held still, so by the reduced mass the stretch of a bond to one of its atoms is too low, by up to about half where that atom is much the lighter. The layer is held still too, so the stretch of a heavy atom's bond to one of its light atoms can be several times too low. The layer's copies are spectators, and whatever the equation names is added to them. Every structure has that same count, which stay whole on the slab but are arranged anew, and its energy is taken against the layer alone, as its own search arranged it, which needn't be the lowest way. What is added can squeeze the spectators into the rest of a small cell, which can cost more than on a wide face at this coverage. Only a metal atom that is added, bare or in a complex, may bond to spectators, and not if one of its ligands is their like. Any other bond to one counts as another species, and so as another step. Whether such a layer would form, or last at a process's temperature, isn't tested here. Each reactant and product is at its lowest found, in a cell of its own with the whole layer. But Ni(iPr-amd)2* was sought by landing the free molecule, so a lower form may lie behind a barrier. A path may pass through such a form, and the values still count from the given one.", "the_layer_alone_in_rev-vdW-DF2": {"copies_by_their_bonds": {"C to 1 Al": 2, "C to 1 Al and 1 Ni": 2}}, "search": "The learned potential PET-MAD began 18 scans and 40 guesses with the bonds half made, tried tops in 64 further arrangements of the spectators, and refined the lowest. A further search put DFT's top on the clean face among the spectators. Another search began from a low pose of Ni(iPr-amd)2* that DFT had relaxed. DFT tried only the lowest few paths, and a lower one may exist. Moves between sites, of the spectators too, are taken to be faster than the step.", "known_errors": ["Against 15 barriers of small molecules on Ru, Rh, Ir and NiAl, derived from measurements (three are those of functionals that match molecular beams, one of them RPBE), the mean absolute error was 0.41 eV (46% of the mean size) in rev-vdW-DF2, 0.50 (55%) in r²SCAN+rVV10, 0.35 (39%) in optB88-vdW and 0.16 (18%) in RPBE. On average rev-vdW-DF2 put the 7 from the gas 0.56 eV (77%) too low, the 5 splittings on the surface 0.29 eV (31%) too low and the 3 recombinations 0.28 eV (22%) too high. In rev-vdW-DF2, 29 differences between them of over 0.2 eV (0.87 on average) were 58% off, and 86% had the right sign. So rev-vdW-DF2 missed our pass mark (0.2 eV and 25%, with differences under 50% off and 85% right in sign). RPBE met it. Trends between faces are barely tested. No measured case had a halogen, a precursor or a large ligand, or was on Mo or a silicide.", "In all 26 whole reactions that were checked against tabulated enthalpies (of metal halides, carbonyls and RuO₄), all four methods put the way from the gaseous precursor to the film too far uphill, by a mean 1.6 to 1.9 eV a molecule (47% to 57% of the mean size). Their spread doesn't show this error, and how it's shared among the steps is unknown.", "That check is of clean faces. Among spectators only two values were checked, water's binding among O on Ru and CO's barrier to burning among O on Rh (with 0.44 of a layer, against the measured 0.5), and the mean absolute error was 0.18 eV (20% of the mean size) in rev-vdW-DF2, 0.33 (37%) in r²SCAN+rVV10, 0.18 (21%) in optB88-vdW and 0.27 (30%) in RPBE. These are too few for a pass.", "A lower arrangement may exist. A fragment that is no step's reactant has seldom had such a start.", "Of 161 random states and tops on covered faces, a search twice as long from another seed found one lower by over 0.1 eV for 29 (18%), by 1.12 eV at most, and only a higher one for 25. It found one for 1 of the 2 that had none.", "In 14 random cases with no spin in the narrower cells, VASP's r²SCAN+rVV10 gave the saddles' heights over their two ends within 0.008 eV of this program's on average (1.0% of their mean size), and 0.04 eV at worst."], "outcome": "The top is a saddle that was converged on DFT's forces, with a negative curvature along its mode. DFT relaxations from its two sides gave the structures before and after it. Those could stop at 0.05 eV/Å, so either may be a shelf and no true minimum.", "top_above_the_reactants_eV": {"covered": {"rev-vdW-DF2": 1.27, "r²SCAN+rVV10": 1.21, "optB88-vdW": 1.38, "RPBE": 1.56, "range": "0.35 eV, 26% of their mean size (0.17 eV without RPBE)"}, "clean": {"rev-vdW-DF2": 1.16, "r²SCAN+rVV10": 1.13, "optB88-vdW": 1.22, "RPBE": 1.23}}, "top_above_the_free_molecule_eV": {"covered": {"rev-vdW-DF2": -1.17, "r²SCAN+rVV10": -1.35, "optB88-vdW": -1.35, "RPBE": 2.7, "range": "4.05 eV, 247% of their mean size (0.18 eV without RPBE)", "signs": "differ, but only by RPBE's"}, "clean": {"rev-vdW-DF2": -0.91, "r²SCAN+rVV10": -1.1, "optB88-vdW": -1.14, "RPBE": 2.22}}, "rise_of_the_top_from_the_clean_face_eV": {"rev-vdW-DF2": -0.26, "r²SCAN+rVV10": -0.25, "optB88-vdW": -0.21, "RPBE": 0.47, "range": "0.73 eV, 245% of their mean size (0.05 eV without RPBE)", "signs": "differ, but only by RPBE's"}, "rates": {"about": "By transition-state theory, at kT/h over the highest in free energy of the top and the two sides, with no tunnelling, diffusion or count of equivalent paths. Where two fragments meet, a constant is per site, and is to be multiplied by both coverages. The adsorbate's atoms vibrate harmonically on a rigid slab, with imaginary modes and those under 50 cm⁻¹ raised to that, which understates the entropy of what is loosely bound. They leave out the layer's own vibrations and the entropy of its arrangements. The products apart have no energy here, so no rise to them is counted.", "°C": [200, 300, 400], "forward": {"rev-vdW-DF2_zero_point_change_to_the_top_eV": -0.18, "rev-vdW-DF2_prefactor_over_the_top_at_300_°C_per_s": "3.7e+12", "log10_rate_constant_per_s": {"rev-vdW-DF2": [0.9, 3.0, 4.5], "r²SCAN+rVV10": [1.5, 3.5, 4.9], "optB88-vdW": [-0.3, 2.0, 3.7], "RPBE": [-2.3, 0.4, 2.3], "range": [3.8, 3.1, 2.6], "range_without_RPBE": [1.8, 1.5, 1.2]}}, "from_the_gas": {"about": "Of an ideal gas that is trapped at every collision, and then either leaves or takes this step, on 15 sites a nm². It assumes a free way to where the path begins, which may be a ready hole in the layer, so the real chance may be orders of magnitude lower.", "collisions_per_site_and_s_at_10_Pa": [4400.0, 4000.0, 3700.0], "log10_chance_per_collision_if_the_way_in_is_free": {"rev-vdW-DF2": [0.0, 0.0, -0.2], "r²SCAN+rVV10": [0.0, 0.0, 0.0], "optB88-vdW": [0.0, 0.0, 0.0], "RPBE": [-37.1, -32.3, -28.8], "range": [37.1, 32.3, 28.8], "range_without_RPBE": [0.0, 0.0, 0.2]}}}, "in_rev-vdW-DF2": {"apart": {"Ni(iPr-amd)2*": "Ni to 1 Al and 2 Ni; N to 1 Al (×2)"}, "along_the_path": {"before": {"eV_against_the_top_on_the_structures_mesh": -1.26, "parting_C46–H47_Å": 1.12, "bonded": "Ni to 1 Al and 2 Ni; N to 1 Al (×2)"}, "top": {"eV_against_the_top_on_the_structures_mesh": 0.0, "parting_C46–H47_Å": 1.77, "bonded": "Ni to 1 Al and 2 Ni; N to 1 Al (×2); H to 1 Al and 1 Ni"}, "after": {"eV_against_the_top_on_the_structures_mesh": -0.44, "parting_C46–H47_Å": 2.44, "bonded": "Ni to 1 Al and 2 Ni; N to 1 Al (×2); C to 1 Ni; H to 1 Al and 2 Ni"}}, "at_the_top": {"bonds_to_the_slab_Å": {"Ni1–Al(s)": [2.31], "Ni1–Ni(s)": [2.44, 2.57], "N7–Al(s)": [1.95], "N45–Al(s)": [1.93], "H47–Ni(s)": [1.51], "H47–Al(s)": [1.96]}, "own_bonds_Å": {"C2–C6": 1.51, "C6–N7": 1.36, "N7–C8": 1.48, "C8–C10": 1.53, "C8–C14": 1.53, "Ni1–N18": 1.99, "C6–N18": 1.32, "N18–C19": 1.48, "C19–C21": 1.53, "C19–C25": 1.53, "C29–C33": 1.52, "Ni1–N34": 2.0, "C33–N34": 1.32, "N34–C35": 1.49, "C35–C37": 1.54, "C35–C41": 1.53, "C33–N45": 1.37, "N45–C46": 1.44, "C46–C48": 1.52, "C46–C52": 1.53}, "bader_charge_e": -1.9, "bader_charges_e": {"Ni1": 0.01, "C2": 0.01, "C6": 1.0, "N7": -1.34, "C8": 0.32, "C10": 0.02, "C14": 0.01, "N18": -1.09, "C19": 0.35, "C21": 0.01, "C25": 0.01, "C29": 0.01, "C33": 0.99, "N34": -1.08, "C35": 0.32, "C37": 0.02, "C41": 0.01, "N45": -1.34, "C46": 0.26, "C48": 0.02, "C52": 0.02}, "work_function_eV": {"the_layer_alone": 4.51, "with_it": 3.33}, "wavenumbers_cm-1": "577i 49 61 67 82 86 95 100 102 108 113 123 130 131 140 151 154 164 178 188 193 200 203 213 217 228 234 241 248 264 277 279 289 294 301 313 323 341 352 358 384 384 404 416 423 432 447 471 480 483 508 518 549 568 576 686 700 767 780 788 810 856 869 896 900 903 909 919 924 932 935 938 960 983 995 1001 1005 1016 1027 1043 1098 1107 1110 1116 1120 1123 1131 1141 1158 1164 1177 1275 1283 1287 1302 1320 1324 1327 1337 1338 1340 1343 1347 1350 1358 1359 1361 1365 1401 1408 1415 1416 1418 1421 1425 1430 1432 1432 1434 1437 1438 1443 1444 1449 1449 1453 1457 1459 1465 1493 1504 1853 2669 2865 2883 2906 2907 2914 2918 2923 2930 2932 2947 2961 2966 2969 2975 2982 2985 2994 2994 3001 3007 3014 3015 3017 3018 3025 3033 3034 3036 3038 3046 3076 3120", "to_the_nearest_spectators_Å": ["H49–H(l) 1.91", "H54–H(l) 1.92", "H17–H(l) 2.09"], "structure_Å": "Ni1 0.00 0.00 1.62; C2 2.70 1.92 4.44; H3 3.29 2.81 4.15; H4 1.92 2.24 5.14; H5 3.37 1.25 4.99; C6 2.16 1.23 3.21; N7 3.04 0.63 2.36; C8 4.41 0.25 2.77; H9 4.86 -0.10 1.80; C10 4.46 -0.98 3.67; H11 3.99 -1.84 3.17; H12 5.51 -1.24 3.87; H13 3.96 -0.82 4.64; C14 5.35 1.36 3.23; H15 6.39 1.05 3.00; H16 5.31 1.57 4.31; H17 5.15 2.30 2.69; N18 0.86 1.21 2.94; C19 -0.07 2.03 3.75; H20 0.19 1.91 4.82; C21 0.03 3.52 3.41; H22 -0.56 4.12 4.13; H23 -0.37 3.71 2.40; H24 1.07 3.88 3.44; C25 -1.50 1.54 3.61; H26 -1.82 1.56 2.55; H27 -1.61 0.51 3.97; H28 -2.18 2.19 4.18; C29 -1.52 -3.23 4.13; H30 -0.63 -3.40 4.75; H31 -1.91 -4.21 3.83; H32 -2.27 -2.75 4.78; C33 -1.24 -2.37 2.91; N34 -0.17 -1.61 2.79; C35 1.00 -1.79 3.69; H36 1.75 -1.12 3.25; C37 0.78 -1.28 5.12; H38 1.76 -1.07 5.59; H39 0.26 -2.00 5.77; H40 0.20 -0.35 5.12; C41 1.66 -3.18 3.63; H42 2.03 -3.37 2.62; H43 1.00 -4.01 3.93; H44 2.52 -3.19 4.31; N45 -2.16 -2.46 1.89; C46 -3.58 -2.40 2.16; H47 -3.97 -1.15 0.98; C48 -4.29 -3.68 2.59; H49 -5.37 -3.59 2.47; H50 -4.10 -3.86 3.67; H51 -3.94 -4.58 2.06; C52 -3.98 -1.30 3.15; H53 -5.05 -1.07 3.05; H54 -3.39 -0.39 2.99; H55 -3.83 -1.63 4.19; Al(s) 0.63 -1.27 -0.21; Ni(s) 0.56 1.33 -0.35; Ni(s) -1.63 -0.22 -0.36; Al(s) 2.76 0.45 0.44; Al(s) -1.83 -2.69 0.01; Al(s) -4.09 0.39 -0.23; Ni(s) -4.32 -2.12 -0.13; H(l) -7.08 -4.09 1.77; H(l) -4.40 0.91 2.00; H(l) 7.03 3.18 2.51"}}, "notes": ["Ni(iPr-amd)2* is bound differently on the clean face (Ni to 2 Al and 2 Ni; N to 1 Al (×2)), so the two faces' values are of unlike states.", "In RPBE the reactant lies above the free molecule at this structure, so barriers and rates from that state mean little there."], "doubts": ["The barrier to getting through the layer from the gas has no estimate here, and may be what limits this step."], "run_times": ["a search for a fragment's layers with the learned potential PET-MAD (208 atoms): 7,229 s on 16 vCPUs (AMD EPYC).", "anneals by molecular dynamics, and relaxations with a learned potential, and not DFT (128 atoms): 159 s on one shared H100.", "relaxations with a learned potential, and not DFT (128 atoms): 1 s on one shared H100.", "rev-vdW-DF2 relaxation of a slab in our DFT code, 5 runs (128 atoms): 124 to 263 s each on 16 vCPUs (AMD EPYC, Intel Xeon).", "rev-vdW-DF2 single point on a slab in our DFT code, with a search for lower electronic states, 3 runs (128 atoms): 202 to 323 s each on 16 vCPUs (AMD EPYC, Intel Xeon).", "a search for a fragment's poses with the learned potential PET-MAD (167 atoms): 935 s on 16 vCPUs (AMD EPYC).", "a search for a step's saddles with the learned potential PET-MAD, 4 runs (167 to 183 atoms): 957 to 4,070 s each on 16 vCPUs (AMD EPYC, Intel Xeon).", "a search for a fragment's poses among spectators with the learned potential PET-MAD (183 atoms): 959 s on 16 vCPUs (AMD EPYC).", "rev-vdW-DF2 search for a saddle and its ends in our DFT code, with the learned potential PET-MAD choosing the steps, 2 runs (183 atoms): 2,358 to 6,415 s each on 16 vCPUs (Intel Xeon).", "r²SCAN+rVV10 single point on a slab in our DFT code, with a search for lower electronic states, 2 runs (128 to 183 atoms): 273 to 328 s each on 16 vCPUs (AMD EPYC).", "optB88-vdW single point on a slab in our DFT code, with a search for lower electronic states, 2 runs (128 to 183 atoms): 122 to 210 s each on 16 vCPUs (AMD EPYC, Intel Xeon).", "RPBE single point on a slab in our DFT code, with a search for lower electronic states, 2 runs (128 to 183 atoms): 71 to 206 s each on 16 vCPUs (AMD EPYC, Intel Xeon).", "a run of our DFT code that needed more memory (183 atoms): 565 s on 16 vCPUs (Intel Xeon).", "rev-vdW-DF2 single point on a slab in our DFT code, with a search for lower electronic states (183 atoms): 706 s on 32 vCPUs (AMD EPYC).", "rev-vdW-DF2 force constants of an adsorbate by finite differences in our DFT code, 10 runs (183 atoms): 849 to 1,800 s each on 16 vCPUs (AMD EPYC, Intel Xeon)."]}